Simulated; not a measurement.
{"formula": "CdFeI4", "space_group": "I-4", "property": "refractive index and optical absorption", "method": {"name": "r²SCAN+U+rVV10 by independent particles, moved to HSE06's gap, without excitons, local fields, phonons or spin–orbit coupling", "program": "dft", "known_error": "We have no test on magnets, and in our tests on 54 other crystals with direct gaps over 1.2 eV, it missed the refractive index measured below the gap by 3% on average."}, "notes": ["In a magnet one shift for all transitions is crude, and those within an ion's own shell, which colour many such crystals, are missing. If p, d or f levels of I form a band edge, spin–orbit coupling mixes them, which can brighten a weak or forbidden transition, though not one that parity forbids, and can shrink the spread between polarisations.", "Spin–orbit coupling, which is left out, narrows the band gap by an estimated 0.22 eV, and may move the onsets by as much.", "The onsets share the error of HSE06's gap. In our tests on 44 magnetic insulators of 3d metals, HSE06 missed the measured gap, mostly an edge of absorption, by 0.7 eV on average, and was usually too wide.", "The remaining notes are on the crystal's structure and ground state.", "In our tests on five chlorides and bromides, the gap in r²SCAN with a U was up to 1.5 eV too narrow.", "With spin–orbit coupling a gap in r²SCAN+U+rVV10 is usually too narrow, so it needn't be nearer the real one than the gap without.", "r²SCAN+U+rVV10 can choose the wrong magnetic order, or give one to a crystal that really has none."], "caution": "Some of these results are doubtful; see the notes after them.", "values": {"refractive_index_at_long_wavelengths": 2.05, "electronic_permittivity": 4.22, "refractive_index_at_589_nm": 2.14, "refractive_index_at_589_nm_by_polarisation": {"across c": 2.15, "along c": 2.13}, "birefringence_at_long_wavelengths": 0.021, "birefringence_at_589_nm": 0.022, "abbe_number": 16, "onset_of_direct_absorption_at_1_per_μm_eV": 3.34, "onset_above_band_gap_eV": 0.21, "onset_of_direct_absorption_at_10_per_μm_eV": 3.69, "direct_absorption_at_589_nm_per_μm": 0, "efficiency_of_an_ideal_solar_cell_0.5_μm_thick_by_direct_absorption_percent": 2.1}, "structure": {"cell": {"a": 6.209, "c": 12.182}, "sites": [["Cd", "2a", 0, 0, 0], ["Fe", "2c", 0, 0.5, 0.25], ["I", "8g", 0.2356, 0.2339, 0.3719]], "relaxed_in": "r²SCAN+U+rVV10 (U = 2.5 eV on Fe)", "starting_structure": "a calculated one, made by putting other elements into a structure from the Materials Project or the Crystallography Open Database and relaxing it with the learned potential PET-OMat"}, "ground_state": {"method": "r²SCAN+U+rVV10", "program": "dft", "energy_above_hull_meV_per_atom": 39, "magnetic_order": "antiferromagnetic"}, "notes_on_the_results": {"notes": ["Every transition is moved up by 0.71 eV, which makes the least direct gap 3.21 eV, as in HSE06. The band gap in HSE06 is 3.13 eV, and without phonons nothing is absorbed between the two.", "The transition across r²SCAN+U+rVV10's least direct gap is weak: its Kane energy 2|p|²/m is 0.23 eV, as a mean over polarisations (0.00 across c and 0.68 along c). The first transition at that point whose mean Kane energy is 1 eV or more lies 0.68 eV higher.", "Some polarisation reaches 1 per μm at 3.23 eV, and at 3.46 eV all of them do, a spread of 0.23 eV. By axis, it is first reached at 3.38 eV across c and 3.23 eV along c.", "Up to 10 eV, the mean ε₂, smoothed by 0.1 eV, has peaks of 3.8 at 5.8 eV and 6.6 at 7.3 eV.", "Sunlight (AM1.5G) offers 1.3 mA/cm² above the band gap of 3.13 eV, of which a film 500 nm thick on a mirror, with no reflection at its front, absorbs 0.8 by direct transitions. With only the radiative loss of a perfect absorber with that gap, a film's efficiency would be 2.1%.", "The order of its spins splits polarisations that the given structure makes alike, so the spread of the onsets is unsure, and the birefringence may owe something to that order."]}, "run_times": {"this_property": ["HSE06 single point with band energies (12 atoms, 18 k-points, bands at 7 k-points, spin-polarised): 1.8 min on 16 vCPUs (AMD EPYC).", "r²SCAN+U+rVV10 single point with independent-particle optics (12 atoms, 108 k-points, 193 bands, k·p interpolation between the k-points, spin-polarised): 3.7 min on 16 vCPUs (Intel Xeon).", "r²SCAN+U+rVV10 single point with independent-particle optics (12 atoms, 108 k-points, 1 k-point for the optics, 41 empty bands, spin-polarised): 3.8 min on 16 vCPUs (Intel Xeon).", "Together these used 2.5 vCPU-hours."]}}